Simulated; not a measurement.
{"formula": "Pd3Ag2Ga", "space_group": "Cmmm", "property": "plasma frequency and Fermi velocity", "method": {"name": "r²SCAN", "program": "The DFT code and BoltzTraP2 26.3.1", "known_error": "In our tests on 28 metals, its plasma frequencies missed the measured ones by 13% in the median and were mostly too high, most of all in the magnets Fe and FeSn, at 1.7 and 2.6 times the measured."}, "notes": ["BoltzTraP2 interpolated the bands from 3496 irreducible k-points. The sums over the Fermi surface are at 300 K, without spin–orbit coupling. The plasma frequency is Drude's, unscreened. All electrons are taken to have one mean free path λ, which isn't calculated. Correlations that make electrons heavier are left out."], "values": {"plasma_frequency_eV": 5.45, "rms_fermi_velocity_1e5_m_per_s": 8.35, "resistivity_times_mean_free_path_1e-16_ohm_m2": 14.7, "lowest_plasma_frequency_eV": 4.55, "highest_plasma_frequency_eV": 6.31, "resistivity_times_mean_free_path_along_best_axis_1e-16_ohm_m2": 11.7, "resistivity_times_mean_free_path_along_worst_axis_1e-16_ohm_m2": 19.1}, "structure": {"cell": {"a": 4.213, "b": 12.634, "c": 6.989}, "sites": [["Pd", "4k", 0, 0, 0.2617], ["Pd", "8n", 0, 0.3257, 0.278], ["Ag", "2b", 0.5, 0, 0], ["Ag", "2c", 0.5, 0, 0.5], ["Ag", "4i", 0, 0.1666, 0], ["Ga", "4j", 0, 0.1582, 0.5]], "relaxed_in": "r²SCAN", "starting_structure": "a calculated one from the Alexandria database"}, "ground_state": {"method": "r²SCAN", "program": "dft", "energy_above_hull_meV_per_atom": 25, "magnetic_order": "none"}, "notes_on_the_results": {"notes": ["The plasma frequency is 6.31 eV along c, 5.34 along a and 4.55 along b, with a root mean square of 5.45. On their own k-mesh, these sums have 0.25 states per eV and atom at the Fermi level.", "The resistivity times λ is 11.7 × 10⁻¹⁶ Ω m² along c, 15.1 along a and 19.1 along b, with a harmonic mean of 14.7."]}, "run_times": {"this_property": ["r²SCAN single point with band energies, 14 runs (12 atoms, 240 k-points): from 13 s (bands at 83 k-points) to 54 s (bands at 663 k-points) on 16 vCPUs, summing to 6.4 min.", "BoltzTraP2, band interpolation and Boltzmann transport, 4 runs (12 atoms, 6 bands): from 10 s (484 irreducible k-points) to 15 s (1,326 irreducible k-points) on 4 vCPUs (AMD EPYC), summing to 48 s.", "BoltzTraP2, band interpolation and Boltzmann transport (12 atoms, 6 bands, 3,496 irreducible k-points): 67 s on 32 vCPUs (AMD EPYC).", "Together these used 2.3 vCPU-hours."]}}